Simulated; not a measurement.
{"formula": "C28H24CoN4O10", "space_group": "P-1", "property": "band gap and magnetic moments under pressure", "method": {"name": "r²SCAN+rVV10, from cells of slightly less and more volume with the shape and atoms relaxed, at 0 K", "program": "dft", "known_error": "In our tests of r²SCAN on nine mostly stiff crystals without moments, the gap's dE/d ln V was on average 1.0 eV from the measured one and its dE/dP 7 meV per GPa, though a soft crystal's error per GPa can be many times that, and those tests say nothing of a magnet's slopes."}, "notes": ["Its molecules, chains or layers are only weakly bound to one another, so the modulus, and any slope per GPa, is rough.", "The remaining notes are on the crystal's structure and ground state.", "Without a U, the gap in r²SCAN+rVV10 of a compound with moments on an open d shell can be several times too narrow.", "r²SCAN+rVV10 can choose the wrong magnetic order, or give one to a crystal that really has none."], "caution": "Some of these results are doubtful; see the notes after them.", "values": {"gap_slope_with_pressure_meV_per_GPa": -2.9, "gap_slope_with_log_volume_eV": 0.05, "least_direct_gap_slope_with_log_volume_eV": 0.05, "log_moment_slope_with_log_volume": null, "hydrostatic_bulk_modulus_GPa": 15.8}, "structure": {"cell": {"a": 7.235, "b": 9.048, "c": 9.824, "alpha": 81.29, "beta": 81.98, "gamma": 77.67}, "sites": [["N", "2i", 0.1085, 0.6976, 0.1715], ["N", "2i", 0.3759, 0.3829, 0.8552], ["H", "2i", -0.0005, 0.3637, 0.3109], ["H", "2i", 0.08, 0.5113, 0.085], ["H", "2i", 0.0826, 0.7407, 0.5048], ["H", "2i", 0.0961, 0.1237, 0.179], ["H", "2i", 0.1573, 0.8692, 0.2684], ["H", "2i", 0.1741, 0.0215, 0.4384], ["H", "2i", 0.2349, 0.1756, 0.0476], ["H", "2i", 0.3364, 0.1814, 0.799], ["H", "2i", 0.4198, 0.5898, 0.8965], ["H", "2i", 0.4185, 0.2556, 0.5495], ["H", "2i", 0.4346, 0.0696, 0.2548], ["H", "2i", 0.5118, 0.6785, 0.6518], ["Co", "1a", 0, 0, 0], ["C", "2i", 0.0258, 0.5399, 0.4318], ["C", "2i", 0.0308, 0.4758, 0.3096], ["C", "2i", 0.0745, 0.6841, 0.4166], ["C", "2i", 0.0712, 0.5555, 0.1823], ["C", "2i", 0.1165, 0.7593, 0.2875], ["C", "2i", 0.1944, 0.9435, 0.7127], ["C", "2i", 0.3174, 0.011, 0.4648], ["C", "2i", 0.3538, 0.9707, 0.6029], ["C", "2i", 0.3777, 0.2895, 0.7588], ["C", "2i", 0.424, 0.5215, 0.8143], ["C", "2i", 0.4234, 0.3346, 0.6205], ["C", "2i", 0.4736, 0.5677, 0.6767], ["C", "2i", 0.4627, 0.04, 0.3623], ["C", "2i", 0.4741, 0.476, 0.5736], ["O", "2i", 0.0743, 0.8734, 0.6854], ["O", "2i", 0.1384, 0.7736, 0.0489], ["O", "2i", 0.1845, 0.0877, 0.0989], ["O", "2i", 0.1908, -0.0016, 0.8243], ["O", "2i", 0.3252, 0.3422, 0.9851]], "relaxed_in": "r²SCAN+rVV10", "starting_structure": "a measured one from the Crystallography Open Database"}, "ground_state": {"method": "r²SCAN+rVV10", "program": "dft", "energy_above_hull_meV_per_atom": 295, "band_gap_eV": 1.14, "magnetic_order": "antiferromagnetic"}, "notes_on_the_results": {"notes": ["With 2% less and more volume (steps of 0.02 in ln V), and the shape and atoms relaxed, in the same magnetic order, the pressure changes by +0.34 and −0.29 GPa, which is a bulk modulus of 15.8 GPa. Each 1% of volume changes a by 0.42%, b by 0.39% and c by 0.08%, and the angles too.", "The r²SCAN+rVV10 gap changes by −1 meV when squeezed and by +1 meV when stretched, so dE/d ln V is 0.05 eV and dE/dP is −2.9 meV per GPa.", "The gap stays direct, so the least direct gap has nearly the same slope.", "The moments are too weak for a slope, at 0.048 μB per atom. From the squeezed cell to the stretched one, the integral of the spin density's size is 0.048, 0.048 and 0.048 μB per atom.", "A slope of under 1 eV in the volume is within the method's error, so even its sign is unsure."]}, "run_times": {"this_property": ["r²SCAN+rVV10 relaxation in a fixed cell, 11 runs (134 atoms, 36 k-points, spin-polarised): from 3.5 min (4 steps) to 12 min (8 steps) on 16 vCPUs, summing to 75 min.", "r²SCAN+rVV10 single point with band energies, 3 runs (134 atoms, 36 k-points, spin-polarised): from 88 s to 4.1 min (both of those: bands at 21 k-points) on 16 vCPUs, summing to 8.7 min.", "Together these used 22 vCPU-hours."]}}